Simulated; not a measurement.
{"material": "ZrIr₃ on O-terminated diamond(001)", "family": "contacts to diamond", "design": {"semiconductor": "diamond", "face": "(001)", "contact": "ZrIr3", "termination": "O"}, "name": "ZrIr₃ on O-terminated diamond(001)", "semiconductor": "diamond", "semiconductor_face": "(001)", "contact": "ZrIr3", "contact_structure": "relaxed from COD 1523584", "contact_space_group": "Pm-3m", "spin": "none, so any magnetic order is left out", "terminating_element": "O", "segregated_element": null, "method": "Periodic cells of alternating semiconductor and contact, each with two interfaces and its own orientation of the contact, which takes the strain. The learned potential PET-MAD chose each cell's endings and arrangement. Our DFT code then relaxed all but the semiconductor's middle in r²SCAN (PAW, 480 eV). A barrier joins r²SCAN's Fermi level to the bulk's HSE06 band edges through the electrostatic potential in that middle, with spin–orbit coupling in the valence edge. It and the interface energy are means of the cell's two interfaces. The interface energy is against the bulk semiconductor and the strained contact, whose strain energy is the learned potential's, at the chemical potentials given, which are in the middle of any range that is left free, and against the pure element for any added atoms. That with no reservoir has each cell at the potentials that favour it least, of those that the two crystals allow. A relaxation has settled once its forces are under 0.12 eV/Å and the next step promises under 0.03 eV, or once they are under 0.35 eV/Å and two steps have gained under 0.03 eV.", "check_against_measurements": {"summary": "This method failed its comparison with measurements on such contacts. Against published hole barriers of 38 contacts on bare or terminated diamond, it was 0.62 eV off (root mean square), and 0.31 eV too high on average. The difference between two contacts or terminations was 0.66 eV off, which ties with the 0.67 eV of predicting none. Compounds and interface energies are unchecked. That comparison came before terminated faces were made to keep their order, and a rerun of most of those cases was no better. The calculated gap is 5.30 eV, against a measured 5.47 (as quoted by Baumann and Nemanich, Journal of Applied Physics 83, 2072, 1998). So these values are this method's, and aren't known to be a real contact's.", "properties": {}}, "notes": ["with one cell, the barrier is that of the arrangement found, and another search could give a different one", "the interface energy includes the added atoms' binding, against their own gas or crystal, so it can be negative", "every interface is clean and at 0 K; the search lets the outer 3 to 4 Å of each crystal mix, which for a reactive metal can take up most or all of the contact, as that may be only 11 Å thick", "the search is short and can miss the lowest arrangement, and the barriers have no image lowering or band bending", "the k-mesh is shifted to leave out the zone's centre, so states at a band's very edge aren't sampled; a negative barrier means that the Fermi level lies in the band, and its size is rough", "VASP supplied the band edges' small steps from the k-mesh to the true extrema, and the spin–orbit shift", "each face has one terminating atom for each of its outer atoms, and the search favoured arrangements that keep that layer on it under the contact"], "electron_barrier_eV": 3.48, "hole_barrier_eV": 1.82, "hse06_band_gap_eV": 5.3, "interface_energy_J_per_m2": -1.55, "interface_energy_with_no_reservoir_J_per_m2": -0.74, "values_are": "means over the cells", "cells_without_a_result": 0, "barrier_standard_error_eV": 0.52, "barrier_standard_error_is": "from the 0.52 eV by which such a contact's cells usually scatter", "chemical_potentials_against_the_elements_eV": {"C": 0.0, "Zr": -1.61, "Ir": -0.54}, "cells": [{"contact_face": "(100)", "contact_strains_percent": [0.7, 0.7], "area_angstrom2": 31.7, "formula": "C90Ir18O10Zr8", "electron_barrier_eV": 3.48, "hole_barrier_eV": 1.82, "interface_energy_J_per_m2": -1.55, "rough_electron_barriers_at_the_semiconductors_upper_and_lower_faces_from_the_field_in_its_middle_eV": [3.64, 3.32], "k_mesh": [6, 6, 1], "largest_force_eV_per_angstrom": 0.264, "relaxation_settled": true, "thickest_mixed_layer_angstrom": 0.0, "contact_atoms": 26, "contact_atoms_over_3.6_angstrom_from_the_semiconductors": 20, "structure_from_the_learned_potential": {"lattice_angstrom": [[2.518, 5.035, 0.0], [-5.035, 2.518, 0.0], [2.987, 1.46, 32.324]], "species": ["Ir", "Ir", "Ir", "Ir", "Ir", "Ir", "Zr", "Zr", "O", "O", "O", "O", "O", "C", "C", "C", "C", "C", "C", "C", "C", "C", "C", "C", "C", "C", "C", "C", "C", "C", "C", "C", "C", "C", "C", "C", "C", "C", "C", "C", "C", "C", "C", "C", "C", "C", "C", "C", "C", "C", "C", "C", "C", "C", "C", "C", "C", "C", "C", "C", "C", "C", "C", "C", "C", "C", "C", "C", "C", "C", "C", "C", "C", "C", "C", "C", "C", "C", "C", "C", "C", "C", "C", "C", "C", "C", "C", "C", "C", "C", "C", "C", "C", "C", "C", "C", "C", "C", "C", "C", "C", "C", "C", "O", "O", "O", "O", "O", "Zr", "Zr", "Ir", "Ir", "Ir", "Ir", "Zr", "Zr", "Ir", "Ir", "Ir", "Ir", "Ir", "Ir", "Zr", "Zr", "Ir", "Ir"], "cartesian_positions_angstrom": [[0.369, 3.907, -11.887], [-2.137, 5.136, -11.823], [-0.87, 1.455, -11.792], [-3.344, 2.702, -11.775], [-0.196, 5.78, -10.127], [0.944, 2.094, -10.043], [-2.653, 6.999, -9.859], [-1.625, 3.328, -9.4], [-2.762, 5.067, -8.466], [-0.147, 2.389, -8.292], [-0.61, 4.942, -8.244], [-3.915, 2.491, -7.835], [1.47, 5.07, -7.829], [-2.601, 2.554, -7.203], [0.164, 5.032, -7.179], [-3.03, 5.037, -7.088], [0.388, 2.489, -7.023], [-5.009, 2.525, -6.962], [-2.497, 1.284, -6.311], [-2.586, 3.774, -6.279], [0.048, 3.78, -6.256], [-2.567, 6.276, -6.199], [0.043, 1.269, -6.151], [-1.264, 3.789, -5.414], [-1.259, 6.25, -5.378], [-1.261, 1.291, -5.357], [1.248, 3.8, -5.291], [-3.771, 3.747, -5.281], [-1.252, 5.026, -4.476], [-1.264, 2.533, -4.477], [1.252, 5.051, -4.438], [-3.771, 2.492, -4.442], [-3.774, 5.033, -4.423], [0.0, 5.036, -3.561], [-2.518, 2.518, -3.561], [-2.518, 5.036, -3.561], [0.0, 0.0, -3.561], [0.0, 2.518, -3.561], [0.0, 6.294, -2.67], [-2.518, 3.777, -2.67], [-2.518, 6.294, -2.67], [0.0, 1.259, -2.67], [0.0, 3.777, -2.67], [1.259, 3.777, -1.78], [-1.259, 1.259, -1.78], [-1.259, 3.777, -1.78], [-1.259, 6.294, -1.78], [-3.777, 3.777, -1.78], [1.259, 5.036, -0.89], [-1.259, 2.518, -0.89], [-1.259, 5.036, -0.89], [-3.777, 2.518, -0.89], [1.259, 2.518, -0.89], [-2.518, 5.036, 0.0], [0.0, 0.0, 0.0], [0.0, 2.518, 0.0], [0.0, 5.036, 0.0], [-2.518, 2.518, 0.0], [-2.518, 6.294, 0.89], [0.0, 1.259, 0.89], [0.0, 3.777, 0.89], [-2.518, 1.259, 0.89], [-2.518, 3.777, 0.89], [-1.259, 3.777, 1.78], [-1.259, 6.294, 1.78], [-3.777, 3.777, 1.78], [1.259, 3.777, 1.78], [-1.259, 1.259, 1.78], [-1.259, 5.036, 2.67], [-3.777, 2.518, 2.67], [1.259, 2.518, 2.67], [1.259, 5.036, 2.67], [-1.259, 2.518, 2.67], [0.0, 2.518, 3.561], [0.0, 5.036, 3.561], [-2.518, 2.518, 3.561], [-2.518, 5.036, 3.561], [0.0, 0.0, 3.561], [-2.516, 1.26, 4.44], [0.004, 3.775, 4.446], [-2.52, 3.784, 4.453], [-0.0, 1.251, 4.456], [-2.52, 6.296, 4.455], [-1.246, 3.778, 5.317], [-1.254, 6.308, 5.323], [-1.256, 1.235, 5.34], [-3.784, 3.787, 5.365], [1.255, 3.757, 5.367], [-1.258, 2.495, 6.177], [-1.249, 5.06, 6.182], [-3.771, 2.537, 6.238], [1.251, 4.983, 6.262], [1.255, 2.531, 6.307], [-2.47, 2.519, 7.06], [-2.452, 5.045, 7.105], [-0.043, 5.01, 7.135], [-4.995, 2.515, 7.174], [-0.05, 2.512, 7.22], [-2.19, 3.773, 7.892], [-0.18, 1.249, 7.928], [-2.521, 1.258, 7.923], [-2.354, 6.281, 8.053], [-0.548, 3.781, 8.069], [-1.067, 6.323, 8.763], [-1.299, 1.233, 8.776], [1.849, 3.733, 9.045], [-2.871, 3.743, 9.065], [-0.415, 3.84, 9.472], [1.265, 4.675, 10.7], [-2.13, 3.528, 10.854], [-4.217, 2.847, 12.574], [-2.93, 5.409, 12.61], [-1.647, 1.578, 12.629], [-0.366, 4.14, 12.736], [-2.329, 3.476, 14.568], [1.526, 4.773, 14.637], [-1.038, 6.02, 14.511], [0.238, 2.228, 14.509], [-0.412, 4.119, 16.505], [-4.162, 2.875, 16.54], [-2.91, 5.371, 16.52], [-1.662, 1.621, 16.522], [-2.272, 3.519, 18.55], [1.472, 4.732, 18.465], [-1.019, 6.021, 18.473], [0.22, 2.225, 18.483]]}, "structure_relaxed_in_r2scan": {"lattice_angstrom": [[2.518, 5.035, 0.0], [-5.035, 2.518, 0.0], [2.95, 1.512, 32.271]], "species": ["Ir", "Ir", "Ir", "Ir", "Ir", "Ir", "Zr", "Zr", "O", "O", "O", "O", "O", "C", "C", "C", "C", "C", "C", "C", "C", "C", "C", "C", "C", "C", "C", "C", "C", "C", "C", "C", "C", "C", "C", "C", "C", "C", "C", "C", "C", "C", "C", "C", "C", "C", "C", "C", "C", "C", "C", "C", "C", "C", "C", "C", "C", "C", "C", "C", "C", "C", "C", "C", "C", "C", "C", "C", "C", "C", "C", "C", "C", "C", "C", "C", "C", "C", "C", "C", "C", "C", "C", "C", "C", "C", "C", "C", "C", "C", "C", "C", "C", "C", "C", "C", "C", "C", "C", "C", "C", "C", "C", "O", "O", "O", "O", "O", "Zr", "Zr", "Ir", "Ir", "Ir", "Ir", "Zr", "Zr", "Ir", "Ir", "Ir", "Ir", "Ir", "Ir", "Zr", "Zr", "Ir", "Ir"], "cartesian_positions_angstrom": [[0.362, 3.885, -11.932], [-2.147, 5.079, -11.803], [-0.888, 1.426, -11.744], [-3.341, 2.653, -11.767], [-0.196, 5.75, -10.099], [0.935, 2.072, -10.042], [-2.652, 6.989, -9.869], [-1.635, 3.327, -9.4], [-2.766, 5.091, -8.474], [-0.141, 2.388, -8.302], [-0.603, 4.912, -8.236], [-3.926, 2.482, -7.846], [1.464, 5.063, -7.823], [-2.602, 2.55, -7.209], [0.17, 5.021, -7.167], [-3.031, 5.051, -7.099], [0.386, 2.497, -7.03], [-5.007, 2.525, -6.972], [-2.493, 1.28, -6.312], [-2.597, 3.774, -6.294], [0.048, 3.777, -6.244], [-2.56, 6.279, -6.203], [0.049, 1.271, -6.157], [-1.275, 3.784, -5.419], [-1.249, 6.251, -5.374], [-1.257, 1.288, -5.356], [1.255, 3.797, -5.289], [-3.766, 3.752, -5.277], [-1.254, 5.019, -4.477], [-1.266, 2.531, -4.476], [1.254, 5.05, -4.44], [-3.77, 2.495, -4.444], [-3.774, 5.036, -4.42], [0.0, 5.036, -3.561], [-2.518, 2.518, -3.561], [-2.518, 5.036, -3.561], [0.0, 0.0, -3.561], [0.0, 2.518, -3.561], [0.0, 6.294, -2.67], [-2.518, 3.777, -2.67], [-2.518, 6.294, -2.67], [0.0, 1.259, -2.67], [0.0, 3.777, -2.67], [1.259, 3.777, -1.78], [-1.259, 1.259, -1.78], [-1.259, 3.777, -1.78], [-1.259, 6.294, -1.78], [-3.777, 3.777, -1.78], [1.259, 5.036, -0.89], [-1.259, 2.518, -0.89], [-1.259, 5.036, -0.89], [-3.777, 2.518, -0.89], [1.259, 2.518, -0.89], [-2.518, 5.036, 0.0], [0.0, 0.0, 0.0], [0.0, 2.518, 0.0], [0.0, 5.036, 0.0], [-2.518, 2.518, 0.0], [-2.518, 6.294, 0.89], [0.0, 1.259, 0.89], [0.0, 3.777, 0.89], [-2.518, 1.259, 0.89], [-2.518, 3.777, 0.89], [-1.259, 3.777, 1.78], [-1.259, 6.294, 1.78], [-3.777, 3.777, 1.78], [1.259, 3.777, 1.78], [-1.259, 1.259, 1.78], [-1.259, 5.036, 2.67], [-3.777, 2.518, 2.67], [1.259, 2.518, 2.67], [1.259, 5.036, 2.67], [-1.259, 2.518, 2.67], [0.0, 2.518, 3.561], [0.0, 5.036, 3.561], [-2.518, 2.518, 3.561], [-2.518, 5.036, 3.561], [0.0, 0.0, 3.561], [-2.52, 1.258, 4.443], [0.002, 3.773, 4.449], [-2.522, 3.785, 4.452], [-0.0, 1.254, 4.458], [-2.529, 6.296, 4.452], [-1.253, 3.778, 5.318], [-1.263, 6.313, 5.321], [-1.258, 1.236, 5.339], [-3.783, 3.787, 5.366], [1.251, 3.766, 5.368], [-1.258, 2.496, 6.176], [-1.258, 5.064, 6.181], [-3.77, 2.539, 6.236], [1.242, 4.99, 6.264], [1.252, 2.532, 6.3], [-2.47, 2.526, 7.056], [-2.463, 5.043, 7.105], [-0.05, 5.007, 7.137], [-5.012, 2.524, 7.162], [-0.057, 2.516, 7.209], [-2.191, 3.772, 7.896], [-0.18, 1.252, 7.955], [-2.525, 1.265, 7.912], [-2.35, 6.281, 8.048], [-0.551, 3.781, 8.069], [-1.07, 6.329, 8.752], [-1.319, 1.238, 8.772], [1.848, 3.727, 9.041], [-2.855, 3.718, 9.068], [-0.429, 3.842, 9.465], [1.194, 4.662, 10.677], [-2.137, 3.544, 10.902], [-4.281, 2.887, 12.559], [-2.989, 5.44, 12.586], [-1.702, 1.556, 12.607], [-0.386, 4.171, 12.739], [-2.38, 3.494, 14.514], [1.498, 4.785, 14.64], [-1.081, 6.042, 14.505], [0.184, 2.249, 14.508], [-0.464, 4.138, 16.47], [-4.194, 2.888, 16.522], [-2.962, 5.376, 16.513], [-1.707, 1.65, 16.512], [-2.308, 3.532, 18.524], [1.423, 4.758, 18.41], [-1.071, 6.037, 18.448], [0.176, 2.248, 18.45]]}}], "notes_on_the_results": {"notes": ["the search could add or remove atoms at the chemical potentials given, as if from a reservoir, and the interface energy includes what that gained; had the two crystals been their only source, with pure elements left over, the same cells would give −0.74 J/m², or less if those elements reacted in turn"]}, "run_times": ["structure search with the learned potential PET-MAD (126 atoms): 1,806 s on 16 vCPUs (AMD EPYC).", "r²SCAN relaxation in our DFT code (126 atoms): 521 s on 16 vCPUs (Intel Xeon).", "r²SCAN single point in our DFT code (126 atoms): 415 s on 16 vCPUs (AMD EPYC)."]}